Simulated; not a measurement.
{"formula": "NiCu", "space_group": "P6_3/mmc", "property": "surface energy and work function", "of": {"face": "(1 0 -1 0)", "termination": "Ni, with 2 Cu at 0.71 Å beneath it as cut"}, "method": {"name": "r²SCAN on a slab", "program": "dft", "known_error": "In our r²SCAN tests on four faces of Fe and Ni, work functions were 0.25 to 1.0 eV too low, and Fe's mean surface energy matched measurement; other magnets' are untested."}, "notes": ["Those differ slightly, which adds to the error of any difference between the runs, and can by itself fail a check.", "The slab was started in the crystal's magnetic order, and no other was tried at the face.", "The surface stress is rough: in our test on one face of a metal, it went from 0.8 to 1.9 N/m with the mesh and the thickness.", "The moments are sizes, for each element's outermost atoms, however deep those lie. Each is within a sphere whose radius is about 0.4 of its atom's shortest bond, so a change in that bond at the face changes the value by that alone.", "The cut breaks 19.7 Cu–Cu (2.48 Å), 19.7 Ni–Cu (2.50 Å) and 19.7 Ni–Ni (2.48 Å) bonds per nm², for the two new faces together.", "The slab is bare and stoichiometric. A learned potential (PET-OMat) chose its cut and starting positions, from which r²SCAN relaxed it. A reconstruction may have been missed, and no other thickness was tried."], "caution": "The crystal's structure or ground state is in some doubt; see the notes after the results.", "values": {"surface_energy_J_per_m2": 1.93, "work_function_eV": 4.84, "tensile_surface_stress_averaged_over_directions_N_per_m": 1.6, "outer_atoms_move_out_from_slab_middle_A": {"Ni": -0.2}, "moment_within_spheres_of_topmost_atoms_μB": {"Ni": 0.77}, "their_moment_within_spheres_in_the_crystal_μB": {"Ni": 0.43}}, "structure": {"cell": {"a": 2.478, "c": 8.193}, "sites": [["Ni", "2c", "1/3", "2/3", 0.25], ["Cu", "2a", 0, 0, 0]], "relaxed_in": "r²SCAN", "starting_structure": "a calculated one from the Alexandria database", "slab": {"atoms": 20, "thickness_A": 10.7, "surface_cell": {"a": 2.48, "b": 8.19, "gamma": 90.0}}}, "ground_state": {"method": "r²SCAN", "program": "dft", "energy_above_hull_meV_per_atom": 49, "magnetic_order": "antiferromagnetic", "kind_of_order_is_decided_in_this_method": false}, "notes_on_the_results": {"notes": ["The remaining notes are on the crystal's structure and ground state.", "Another structure of this formula, one from the Materials Project in space group R-3m, lies 10 meV per atom below the crystal.", "The magnetic order is undecided, since the lowest states are too close to rank with confidence. DFT often gives a metal weak moments that the real one lacks, so this one's may not be real."]}, "run_times": {"this_property": ["The learned potential PET-OMat, first guess at the structure, which DFT may not use (4 atoms): 9 s on 4 vCPUs (AMD EPYC).", "The learned potential PET-OMat, screening and relaxations of candidate slabs, 3 runs (at most 96 atoms): from 35 s (1 face) to 93 s (14 faces) on 16 vCPUs, summing to 2.8 min.", "r²SCAN relaxation in a fixed cell, 4 runs (spin-polarised, cell with vacuum, 4 steps): from 15 s (8 atoms, 225 k-points) to 4.4 min (40 atoms, 45 k-points) on 16 vCPUs (AMD EPYC), summing to 9.1 min.", "r²SCAN single point, 3 runs (spin-polarised): from 29 s (4 atoms, 3,872 k-points) to 2.0 min (4 atoms, 4,774 k-points) on 4 vCPUs (AMD EPYC), summing to 3.4 min.", "r²SCAN single point, 4 runs (spin-polarised): from 76 s (20 atoms, 154 k-points, cell with vacuum) to 7.1 min (40 atoms, 88 k-points, cell with vacuum) on 16 vCPUs (AMD EPYC), summing to 16 min.", "r²SCAN single point (4 atoms, 4,928 k-points, spin-polarised): 13 min on 4 vCPUs (AMD EPYC).", "Together these used 8.5 vCPU-hours.", "These runs were for 4 cuts of its faces together."]}}